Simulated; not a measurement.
{"formula": "CaTi(PO4)2", "space_group": "P-3m1", "property": "band gap", "method": {"name": "HSE06, without phonons or spin–orbit coupling, but for the values that name the coupling", "program": "dft", "known_error": "In our tests on 25 oxides of early transition metals to which it gave 2 to 4 eV, HSE06 missed the measured gap, mostly an edge of absorption, by 0.4 eV on average, and was usually too wide."}, "notes": ["HSE06's band edges were sought on its k-mesh, at points where the ground state's bands lie at or near their edges, and where its own levels pointed to a narrower gap. So a place that symmetry doesn't fix is usually taken from those bands, and is only rough.", "Coordinates of k are in the reciprocal axes of the conventional cell."], "caution": "The crystal's structure or ground state is in some doubt; see the notes after the results.", "values": {"band_gap_eV": 3.74, "gap_type": "indirect", "valence_top_at": "K", "conduction_bottom_at": "Γ", "least_direct_gap_eV": 3.92, "least_direct_gap_at": "near k = (0.04, 0, 0)", "band_gap_with_spin_orbit_eV": 3.74}, "structure": {"cell": {"a": 5.109, "c": 6.492}, "sites": [["Ca", "1a", 0, 0, 0], ["Ti", "1b", 0, 0, 0.5], ["P", "2d", "1/3", "2/3", 0.2302], ["O", "2d", "1/3", "2/3", -0.0004], ["O", "6i", 0.1701, 0.8299, 0.3147]], "relaxed_in": "r²SCAN", "starting_structure": "a calculated one from the Alexandria database"}, "ground_state": {"method": "r²SCAN", "program": "dft", "energy_above_hull_meV_per_atom": 54, "band_gap_eV": 2.55, "magnetic_order": "none"}, "notes_on_the_results": {"notes": ["Spin–orbit coupling doesn't change the gap in r²SCAN on this structure, and so is taken not to change HSE06's.", "The remaining notes are on the crystal's structure and ground state.", "Another structure of this formula, one built by analogy with a form of CaGeP₂O₈, in space group C2/c, lies 49 meV per atom below the crystal."]}, "run_times": {"this_property": ["HSE06 single point with band energies (12 atoms, 100 k-points, bands at 5 k-points): 17 s on 16 vCPUs (Intel Xeon).", "r²SCAN+SOC single point with band energies (12 atoms, 100 k-points, with a search for the band edges over many further k-points): 8 s on 16 vCPUs (Intel Xeon).", "Together these used 6.7 vCPU-minutes.", "Of these, the runs added for a study of the band edges with spin–orbit coupling (methods run: r²SCAN+SOC) used 2.1 vCPU-minutes.", "A calculation may also rest on runs that weren't added for it."]}}